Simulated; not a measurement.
{"formula": "KAlS4", "space_group": "P-1", "property": "effective masses", "method": {"name": "r²SCAN+rVV10 without spin–orbit coupling or phonons, as the bare bands' conductivity masses, averaged over each edge's carriers at 300 K", "program": "The DFT code and BoltzTraP2 26.3.1", "known_error": "In our tests against HSE06 with spin–orbit coupling, r²SCAN's mean masses were 8% off for the electrons of 12 semiconductors and 13% off for the holes of nine, which were mostly too light."}, "notes": ["A carrier's mass is the harmonic mean over directions.", "The distance to the next band is the least at one k-point, among the states within 0.1 eV of the edge.", "Coordinates of k are in the reciprocal axes of the conventional cell.", "The remaining notes are on the crystal's structure and ground state.", "The gap in r²SCAN+rVV10 is typically 20 to 30% too narrow, by our tests."], "caution": "The crystal's structure or ground state is in some doubt; see the notes after the results.", "structure": {"cell": {"a": 6.039, "b": 7.096, "c": 8.22, "alpha": 91.39, "beta": 63.85, "gamma": 74.66}, "sites": [["K", "2i", 0.0596, 0.1615, 0.2033], ["Al", "2i", 0.3296, 0.6006, 0.184], ["S", "2i", 0.0909, 0.3861, 0.6339], ["S", "2i", 0.2677, 0.1831, 0.7556], ["S", "2i", 0.3516, 0.8205, 0.3757], ["S", "2i", 0.4001, 0.7093, 0.9156]], "relaxed_in": "r²SCAN+rVV10", "starting_structure": "a calculated one from the Alexandria database"}, "values": {"electron_mass_mₑ": 1.8, "electron_masses_by_direction_mₑ": {"at 26° from [1−10]": 0.99, "at 7° from [10−1]": 1.9, "at 23° from [011]": 7.0}, "electron_density_of_states_mass_mₑ": 3.6, "effective_density_of_conduction_states_at_300_K_per_cm3": 1.7e+20, "conduction_bottom_at": "near k = (−0.35, 0.33, 0.12)", "distance_to_the_next_conduction_band_eV": 0.47, "hole_mass_mₑ": 2.6, "hole_masses_by_direction_mₑ": {"at 9° from a": 1.2, "at 7° from the normal to the ac plane": 4.7, "at 9° from the normal to the ab plane": 10}, "hole_density_of_states_mass_mₑ": 2.9, "effective_density_of_valence_states_at_300_K_per_cm3": 1.2e+20, "valence_top_at": "zone-boundary point k = (0, 0, 0.5)", "distance_to_the_next_valence_band_eV": 0.1}, "ground_state": {"method": "r²SCAN+rVV10", "program": "dft", "energy_above_hull_meV_per_atom": 80, "magnetic_order": "none"}, "notes_on_the_results": {"notes": ["The remaining notes are on the crystal's structure and ground state.", "The crystal's relaxation moved far from the starting structure."]}, "run_times": {"this_property": ["r²SCAN+rVV10 single point with band energies, 5 runs (12 atoms, 36 k-points): from 10 s (bands at 320 k-points) to 21 s (bands at 288 k-points) on 16 vCPUs (Intel Xeon), summing to 81 s.", "r²SCAN+rVV10 single point with band energies (12 atoms, 36 k-points, bands at 1 k-point): 8 s on 4 vCPUs (Intel Xeon).", "BoltzTraP2, band interpolation and Boltzmann transport (12 atoms, 4 bands, 602 irreducible k-points): 5 s on 4 vCPUs (AMD EPYC).", "Together these used 22 vCPU-minutes."]}}